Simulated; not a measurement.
{"formula": "BiOCl", "space_group": "P4/nmm", "property": "the electronic and static permittivities, Born charges and optical vibrations at Γ", "method": {"name": "the dielectric response, starting from the crystal as relaxed in HSEsol", "program": "our DFT code", "run_in": "HSEsol", "as_run": ["Our DFT code calculated the response to a field and the vibrations at Γ by perturbation theory in HSEsol, for the relaxed crystal."], "by_quantity": ["birefringence: HSEsol, of the electrons alone, at long wavelengths; in size", "refractive index: HSEsol, of the electrons alone, at long wavelengths"], "in_general": "Perturbation theory gives the electronic permittivity and, except in most magnets, the Born charges. Where it can't take the ground state's functional, another stands in. Harmonic vibrations give the ions' part. Against measurements, r²SCAN's electronic permittivity was typically 5% off (HSE06's 2%), at worst 31% high or 66% low, and the top frequency 3%. Across 120 crystals, r²SCAN's static permittivity was typically 4% off below 20, and 21% above. Our DFT code gives the electrons' response and force constants. A repeat uses VASP. Our own scripts take slopes where runs give only forces or Berry phases, impose symmetry and sum rules, find the modes, and apply Gonze and Lee's formulas."}, "notes": ["Our DFT code calculated the response to a field and the vibrations at Γ by perturbation theory in HSEsol, for the relaxed crystal."], "structure": {"origin_choice": 2, "cell": {"a": 3.848, "c": 7.435}, "sites": [["Bi", "2c", 0.25, 0.25, 0.1674], ["O", "2a", 0.75, 0.25, 0], ["Cl", "2c", 0.25, 0.25, 0.654]], "relaxed_in": "HSEsol", "starting_structure": "a measured one from the Crystallography Open Database"}, "values": {"electronic_permittivity": 5.39, "static_permittivity": 42.4, "refractive_index": 2.321, "birefringence": 0.298, "lowest_optical_vibration_at_Γ_in_cm⁻¹": 70, "highest_vibration_at_Γ_without_the_longitudinal_shift_in_cm⁻¹": 504, "highest_vibration_at_Γ_with_the_longitudinal_shift_in_cm⁻¹": 562}, "notes_on_the_results": {"notes": ["Electronic permittivity ε∞, with the ions held: 5.84 in the plane of a and b and 4.48 along c, with a mean of 5.39. Well below the gap and above the vibrations, the mean gives a refractive index of 2.321, and the birefringence is 0.298, with the lower index for a field along c.", "Born charges in e, as means over directions: Bi +4.79 (principal values +3.45, +5.46 and +5.46), O −2.96 (principal values −3.38, −3.38 and −2.14), Cl −1.83 (principal values −2.08, −2.08 and −1.32).", "Static permittivity, with the ions free and the cell held: 58.3 in the plane of a and b and 10.6 along c, with a mean of 42.4. Of the 37.0 that the ions add to the mean, 31.0 comes from the vibration at 88 cm⁻¹ (kinetic energy 79% Cl and 18% Bi) and 3.95 from that at 294 cm⁻¹ (90% O). The polar vibrations' mean frequency, weighted by what each adds and taken over inverse squares, is 94 cm⁻¹.", "Optical vibrations at Γ, without the longitudinal shift, in cm⁻¹: 70 (×2), 88* (×2), 135*, 143 (×2), 147, 201, 294* (×2), 412, 461 (×2), 504*. Those marked * are infrared-active. The lowest one's kinetic energy is 100% Bi, and the highest one's 94% O. With the field that a long polar wave brings, the highest frequency in any direction is 562 cm⁻¹."]}, "run_times": {"this_calculation": ["Our DFT code, HSEsol DFPT Γ-point phonons with their ground state (6 atoms, 72 k-points): 1.8 min on 16 vCPUs (AMD EPYC).", "Our DFT code, HSEsol single point (6 atoms, 32 k-points): 7 s on 16 vCPUs (AMD EPYC).", "Our DFT code, HSEsol DFPT permittivity and Born charges with their ground state (6 atoms, 32 k-points, 256-point k-mesh for the field's response in a reduced basis, 18-point k-mesh for the exact exchange in that response): 4.3 min on 16 vCPUs (AMD EPYC).", "Together these used 1.7 vCPU-hours."]}}